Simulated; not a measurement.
{"material": "amorphous SiO₂/largely crystalline HfO₂ with an oxide layer of 50% Ba and 50% In", "family": "dipole layers between amorphous silica and largely crystalline hafnia", "design": {"dopant": "In", "codopant": "Ba", "share": 50}, "added_cations_1e14_per_cm2": {"Ba": 3.63, "In": 3.63}, "method": "Learned potentials made this structure. NEP89 quenched the two films, and PET-MAD relaxed them, and then, with every mass set to 25 u, melted the middle of the stack at 5000 K, held it at 3200 K for 4.5 ps, cooled it to 1400 K in 9 ps and then to 100 K, and relaxed it. r²SCAN at 500 eV (PAW, Γ point, dipole correction) then relaxed it for up to 12 steps, towards 0.12 eV/Å. Atoms tagged 0 stayed where the potentials put them, and those tagged 2 moved as one body. The undoped stacks' and crystalline oxides' values were calculated beforehand in the DFT code, with the same PAW files. A threshold shift is the vacuum step of a blank, which is the same stack with a layer of HfO₂, less this stack's.", "check_against_measurements": "This method missed its check: for six elements, differences between mean shifts were 0.32 V off, where 0.25 was allowed and predicting no change gives 0.44. That supports a large change's direction, and not its size. The other quantities are unchecked. No measured shift was compared for Ba. No measured shift was compared for In.", "limits": "There is no silicon channel, gate metal or fixed charge, and the layer was put at the interface by hand. The potentials have no explicit long-range electrostatics. PET-MAD's energies favour large dipoles more than r²SCAN's do, so it probably exaggerates differences between layers. The slab's free faces can set its gap. The melt's height is fixed by an assumed volume for each oxide, which the added thickness mostly repeats.", "note": "This is one small glass. Its step scatters from glass to glass by 0.6 to 1.2 V, depending on the layer, so only the mean of many is a prediction. A state's shares are as the DFT code divides it among the atoms, and another division would give other shares.", "zero_of_the_shifts": "The blank only adds HfO₂ to HfO₂, which should shift nothing, yet its vacuum step lies 0.26 ± 0.05 V from that of the stack with no layer, for an unknown cause. So the zero of these shifts is unsure by about that much, and those from the blank were mostly more negative than the measured ones.", "threshold_shift_of_all_cells_V": {"mean": -0.942, "standard_error": 0.076, "cells": 127, "mean_from_the_stack_with_no_layer": -0.672}, "r2SCAN": {"vacuum_step_hafnia_less_silica_eV": 0.607, "slab_gap_eV": 2.816, "highest_filled_state_shares": {"Si": 0.0, "O": 0.95, "Hf": 0.05, "Ba": 0.0, "In": 0.0}, "lowest_empty_state_shares": {"Si": 0.05, "O": 0.6, "Hf": 0.04, "Ba": 0.04, "In": 0.27}, "threshold_shift_V": -1.98, "largest_force_left_eV_per_angstrom": 0.077, "dopants": {"Ba": {"effective_coordination_number": 6.64, "oxygen_bond_angstrom": 2.787, "share_of_its_oxygens_on_Si": 0.43, "share_of_its_oxygens_on_Hf": 0.57}, "In": {"effective_coordination_number": 3.98, "oxygen_bond_angstrom": 2.069, "share_of_its_oxygens_on_Si": 0.29, "share_of_its_oxygens_on_Hf": 0.64}}, "Si_O_Si_bridges": 45, "oxygens_on_one_Si": 7, "O_O_bonds": 0}, "structure_from_the_learned_potentials": {"cell_angstrom": [10.5, 10.5, 29.0], "elements": "Si Si Si O Si O Si O O O O Si Si Si Si O O Si O Si Si O O Si O Si O O Si O O Si O Si O Si Si O Si Si Si O O O O O O O O Si O O O O Si O O O O O O O O O O O O O O O O O O Hf Hf O O O O O O O O O Hf O O O O O O O O Hf O O O Hf O Hf O O Hf O Hf Hf Hf O O O Hf O O Hf Hf O O Hf O O Hf Hf O O O Hf Hf O O Hf Hf O Hf O O O O Hf Hf O O Hf O O Ba Ba O O In O O In O O Ba Ba In O O O In O", "tags": "101111000111011101011101101001101000010001110000010101001001000001010111211112112111222122212111221211221122222222112222112121111211212112121221111111111111111111", "positions_angstrom": [[2.743, 6.479, 11.329], [4.583, 10.281, 5.99], [5.427, 5.796, 10.812], [6.371, 3.19, 11.882], [9.475, 8.901, 11.726], [4.219, 2.014, 11.435], [7.96, 3.932, 8.376], [3.571, 0.845, 5.232], [2.392, 4.998, 7.494], [2.96, 3.313, 14.93], [5.736, 6.84, 9.541], [8.213, 5.227, 11.02], [2.43, 1.911, 5.749], [2.784, 1.296, 11.269], [5.396, 2.711, 10.505], [2.893, 0.721, 9.712], [4.439, 0.126, 7.593], [6.858, 3.0, 15.634], [9.932, 1.533, 7.249], [7.774, 3.186, 12.635], [8.018, 0.92, 10.896], [1.936, 5.34, 12.062], [4.771, 2.489, 8.771], [1.787, 9.204, 12.63], [5.017, 4.353, 10.285], [3.667, 1.329, 8.395], [2.985, 6.438, 9.698], [2.744, 3.464, 5.321], [8.448, 7.494, 6.547], [8.855, 6.352, 10.095], [2.824, 10.378, 12.122], [3.612, 7.319, 6.277], [2.128, 7.955, 11.646], [7.721, 10.218, 5.809], [0.664, 5.128, 5.628], [2.115, 6.365, 8.326], [6.062, 6.389, 8.016], [6.502, 1.247, 10.382], [2.249, 4.91, 5.87], [8.604, 1.15, 8.102], [9.87, 1.815, 5.645], [8.566, 1.834, 12.116], [10.093, 8.513, 10.275], [8.099, 3.959, 9.975], [9.361, 3.34, 5.307], [0.924, 1.578, 5.18], [7.606, 2.42, 7.917], [9.434, 7.773, 7.825], [8.337, 8.736, 5.507], [9.884, 7.267, 9.272], [4.711, 6.505, 7.156], [1.597, 2.198, 11.808], [7.852, 10.403, 7.421], [8.158, 9.889, 11.478], [9.651, 4.77, 6.051], [9.295, 4.494, 7.624], [0.65, 6.357, 8.971], [6.132, 10.405, 5.464], [3.072, 6.178, 5.221], [8.792, 4.463, 12.32], [4.128, 8.732, 5.691], [7.008, 7.414, 7.241], [8.808, 6.131, 5.717], [6.715, 4.896, 8.005], [2.352, 7.602, 7.287], [2.147, 8.835, 14.15], [8.712, 0.802, 5.065], [1.59, 1.243, 15.618], [2.51, 1.845, 7.376], [9.027, 0.948, 9.633], [6.835, 5.87, 11.591], [7.701, 3.076, 14.211], [8.681, 1.674, 23.861], [8.868, 7.078, 19.734], [6.327, 10.294, 19.864], [4.861, 8.745, 20.213], [4.534, 6.37, 18.044], [8.651, 3.425, 21.907], [6.488, 4.497, 16.059], [5.584, 2.052, 15.399], [0.996, 8.66, 23.935], [10.321, 8.53, 20.319], [0.02, 2.256, 17.655], [8.631, 3.55, 18.93], [4.805, 5.162, 22.391], [8.684, 8.666, 23.871], [8.648, 10.413, 21.915], [6.607, 7.732, 17.786], [5.925, 3.416, 22.095], [3.435, 1.667, 23.873], [8.654, 6.924, 21.905], [2.122, 4.056, 19.65], [0.681, 6.919, 22.106], [0.21, 3.691, 19.263], [0.73, 4.79, 17.509], [4.882, 5.038, 20.324], [3.436, 8.657, 23.861], [7.395, 6.915, 23.487], [10.397, 1.706, 20.188], [10.061, 5.17, 22.392], [3.701, 10.188, 16.031], [4.816, 7.073, 15.049], [7.389, 3.42, 23.487], [3.402, 6.896, 21.913], [5.716, 7.017, 19.525], [0.41, 10.29, 19.604], [10.061, 8.665, 22.404], [3.395, 10.419, 21.916], [3.396, 3.407, 21.907], [3.434, 5.153, 23.867], [10.061, 1.668, 22.399], [0.994, 1.668, 23.929], [0.991, 5.168, 23.925], [7.392, 10.417, 23.495], [3.741, 1.724, 15.93], [7.651, 7.157, 15.569], [0.673, 3.418, 22.109], [2.146, 10.414, 23.504], [6.245, 8.663, 23.919], [0.674, 10.415, 22.121], [6.981, 3.715, 20.018], [1.251, 3.222, 16.386], [6.24, 5.166, 23.916], [7.69, 9.832, 15.276], [8.681, 5.174, 23.858], [5.875, 6.344, 16.462], [3.947, 3.229, 19.483], [7.379, 1.572, 20.035], [4.709, 1.541, 20.279], [2.144, 6.91, 23.498], [8.204, 8.942, 17.012], [9.338, 7.389, 17.874], [4.804, 1.667, 22.397], [7.325, 5.746, 19.743], [6.242, 1.673, 23.92], [7.414, 8.547, 20.037], [7.002, 10.48, 18.009], [4.812, 8.661, 22.394], [8.502, 1.586, 18.296], [5.92, 10.417, 22.11], [3.151, 2.601, 17.586], [2.145, 3.414, 23.496], [5.927, 6.912, 22.096], [10.139, 5.433, 20.22], [10.049, 6.334, 15.545], [9.569, 0.939, 14.602], [1.797, 9.654, 18.432], [7.962, 2.215, 16.509], [1.797, 3.677, 13.233], [5.758, 3.362, 18.585], [8.93, 7.778, 12.723], [7.286, 8.334, 13.909], [0.233, 9.703, 12.447], [10.177, 9.075, 15.871], [5.116, 9.348, 10.63], [2.123, 6.732, 19.483], [4.238, 8.915, 14.544], [4.339, 6.542, 11.756], [5.601, 9.106, 13.023], [0.323, 3.807, 14.709], [1.526, 9.796, 16.372], [9.478, 10.272, 18.256]]}, "structure_after_r2SCAN": {"cell_angstrom": [10.5, 10.5, 29.0], "elements": "Si Si Si O Si O Si O O O O Si Si Si Si O O Si O Si Si O O Si O Si O O Si O O Si O Si O Si Si O Si Si Si O O O O O O O O Si O O O O Si O O O O O O O O O O O O O O O O O O Hf Hf O O O O O O O O O Hf O O O O O O O O Hf O O O Hf O Hf O O Hf O Hf Hf Hf O O O Hf O O Hf Hf O O Hf O O Hf Hf O O O Hf Hf O O Hf Hf O Hf O O O O Hf Hf O O Hf O O Ba Ba O O In O O In O O Ba Ba In O O O In O", "tags": "101111000111011101011101101001101000010001110000010101001001000001010111211112112111222122212111221211221122222222112222112121111211212112121221111111111111111111", "positions_angstrom": [[2.753, 6.484, 11.298], [4.583, 10.281, 5.99], [5.437, 5.79, 10.813], [6.401, 3.175, 11.897], [9.499, 8.901, 11.704], [4.239, 1.989, 11.434], [7.96, 3.932, 8.376], [3.571, 0.845, 5.232], [2.392, 4.998, 7.494], [3.117, 3.216, 14.801], [5.738, 6.836, 9.537], [8.224, 5.235, 11.021], [2.43, 1.911, 5.749], [2.79, 1.295, 11.254], [5.419, 2.697, 10.526], [2.902, 0.708, 9.702], [4.439, 0.126, 7.593], [7.012, 2.926, 15.66], [9.932, 1.533, 7.249], [7.814, 3.17, 12.637], [8.038, 0.917, 10.889], [1.932, 5.366, 12.047], [4.771, 2.489, 8.771], [1.822, 9.176, 12.593], [5.041, 4.337, 10.298], [3.667, 1.329, 8.395], [3.009, 6.407, 9.671], [2.744, 3.464, 5.321], [8.448, 7.494, 6.547], [8.854, 6.356, 10.077], [2.828, 10.395, 12.129], [3.612, 7.319, 6.277], [2.165, 7.989, 11.528], [7.721, 10.218, 5.809], [0.664, 5.128, 5.628], [2.115, 6.365, 8.326], [6.062, 6.389, 8.016], [6.523, 1.253, 10.372], [2.249, 4.91, 5.87], [8.604, 1.15, 8.102], [9.87, 1.815, 5.645], [8.618, 1.849, 12.069], [10.1, 8.542, 10.236], [8.113, 3.97, 9.969], [9.361, 3.34, 5.307], [0.924, 1.578, 5.18], [7.606, 2.42, 7.917], [9.434, 7.773, 7.825], [8.337, 8.736, 5.507], [9.89, 7.275, 9.273], [4.711, 6.505, 7.156], [1.607, 2.227, 11.735], [7.852, 10.403, 7.421], [8.184, 9.895, 11.473], [9.651, 4.77, 6.051], [9.295, 4.494, 7.624], [0.655, 6.364, 8.971], [6.132, 10.405, 5.464], [3.072, 6.178, 5.221], [8.802, 4.47, 12.315], [4.128, 8.732, 5.691], [7.008, 7.414, 7.241], [8.808, 6.131, 5.717], [6.715, 4.896, 8.005], [2.352, 7.602, 7.287], [2.203, 8.709, 14.07], [8.712, 0.802, 5.065], [1.712, 1.173, 15.55], [2.51, 1.845, 7.376], [9.037, 0.931, 9.618], [6.845, 5.877, 11.581], [7.802, 3.006, 14.203], [8.899, 1.593, 23.817], [9.092, 6.99, 19.705], [6.544, 10.219, 19.849], [5.089, 8.666, 20.168], [4.712, 6.264, 18.026], [8.869, 3.344, 21.862], [6.67, 4.428, 16.066], [5.744, 1.975, 15.42], [1.214, 8.579, 23.89], [10.547, 8.438, 20.267], [0.23, 2.188, 17.622], [8.848, 3.475, 18.914], [5.024, 5.082, 22.347], [8.903, 8.586, 23.826], [8.866, 10.333, 21.87], [6.759, 7.663, 17.732], [6.143, 3.335, 22.05], [3.653, 1.586, 23.829], [8.872, 6.844, 21.861], [2.352, 3.982, 19.567], [0.899, 6.838, 22.061], [0.427, 3.612, 19.246], [0.918, 4.726, 17.467], [5.13, 4.934, 20.275], [3.655, 8.577, 23.817], [7.613, 6.835, 23.443], [10.607, 1.631, 20.138], [10.279, 5.09, 22.348], [3.788, 10.085, 15.967], [4.874, 6.918, 15.037], [7.608, 3.339, 23.443], [3.62, 6.815, 21.869], [5.929, 6.93, 19.494], [0.619, 10.21, 19.596], [10.279, 8.585, 22.36], [3.614, 10.338, 21.872], [3.614, 3.326, 21.863], [3.653, 5.073, 23.823], [10.28, 1.587, 22.355], [1.212, 1.588, 23.885], [1.21, 5.088, 23.881], [7.611, 10.337, 23.451], [3.874, 1.628, 15.813], [7.773, 7.071, 15.513], [0.891, 3.337, 22.064], [2.364, 10.333, 23.46], [6.464, 8.583, 23.874], [0.892, 10.335, 22.077], [7.19, 3.645, 20.0], [1.436, 3.161, 16.368], [6.458, 5.086, 23.872], [7.821, 9.773, 15.268], [8.9, 5.094, 23.814], [6.015, 6.263, 16.438], [4.175, 3.143, 19.396], [7.593, 1.497, 20.016], [4.918, 1.466, 20.217], [2.363, 6.829, 23.454], [8.375, 8.882, 17.012], [9.488, 7.298, 17.819], [5.022, 1.587, 22.353], [7.549, 5.672, 19.686], [6.46, 1.592, 23.876], [7.64, 8.46, 19.964], [7.224, 10.418, 17.992], [5.031, 8.581, 22.35], [8.71, 1.518, 18.287], [6.138, 10.336, 22.066], [3.344, 2.53, 17.472], [2.363, 3.333, 23.452], [6.145, 6.832, 22.052], [10.377, 5.363, 20.17], [10.183, 6.252, 15.54], [9.68, 0.911, 14.586], [2.002, 9.58, 18.416], [8.156, 2.154, 16.49], [1.874, 3.663, 13.203], [5.997, 3.265, 18.535], [8.959, 7.737, 12.641], [7.372, 8.289, 13.922], [0.267, 9.679, 12.426], [10.312, 9.01, 15.838], [5.099, 9.337, 10.718], [2.328, 6.676, 19.462], [4.274, 8.744, 14.534], [4.342, 6.535, 11.744], [5.659, 9.02, 13.037], [0.449, 3.745, 14.702], [1.628, 9.762, 16.387], [9.705, 10.206, 18.223]]}, "run_times": ["melt and quench of 2 cells with the learned potential PET-MAD, 64 runs (162 atoms): 2,210 to 11,181 s each on 4 vCPUs (AMD EPYC, Intel Xeon).", "r²SCAN relaxation, 127 runs (162 atoms): 112 to 1,257 s each on 16 vCPUs (AMD EPYC, Intel Xeon).", "HSE06 single point, 4 runs (162 atoms): 539 to 985 s each on 16 vCPUs (AMD EPYC, Intel Xeon)."]}